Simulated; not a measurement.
{"formula": "CdIn2S4", "space_group": "Fd-3m", "property": "the electronic and static permittivities, Born charges and optical vibrations at Γ", "method": {"name": "the dielectric response, starting from the crystal as relaxed in PBE0", "program": "our DFT code", "run_in": "PBE0", "by_quantity": ["birefringence: PBE0, of the electrons alone, at long wavelengths; in size", "refractive index: PBE0, of the electrons alone, at long wavelengths"], "in_general": "Perturbation theory gives the electronic permittivity and, except in most magnets, the Born charges. Where it can't take the ground state's functional, another stands in. Harmonic vibrations give the ions' part. Against measurements, r²SCAN's electronic permittivity was typically 5% off (HSE06's 2%), at worst 31% high or 66% low, and the top frequency 3%. Across 120 crystals, r²SCAN's static permittivity was typically 4% off below 20, and 21% above. Our DFT code gives the electrons' response and force constants. A repeat uses VASP. Our own scripts take slopes where runs give only forces or Berry phases, impose symmetry and sum rules, find the modes, and apply Gonze and Lee's formulas.", "caveats": ["Our DFT code calculated the response to a field and the vibrations at Γ by perturbation theory in PBE0, for the relaxed crystal. The force constants come from a coarser k-mesh than usual, and are corrected by the change that r²SCAN shows between the two. The field's k-mesh was a little too coarse. So the response is corrected by two thirds of the change that r²SCAN shows from that mesh to a converged one, since HSE06's electronic permittivity changed by about that share in our tests.", "It is calculated as a normal spinel, with all the Cd on the tetrahedral sites. Real samples can be partly inverted."]}, "structure": {"origin_choice": 2, "cell": {"a": 10.899}, "sites": [["Cd", "8a", 0.125, 0.125, 0.125], ["In", "16d", 0.5, 0.5, 0.5], ["S", "32e", 0.2599, 0.2599, 0.2599]], "relaxed_in": "PBE0", "starting_structure": "a measured one from the Crystallography Open Database"}, "values": {"electronic_permittivity": 6.03, "static_permittivity": 12.4, "refractive_index": 2.456, "birefringence": 0, "lowest_optical_vibration_at_Γ_in_cm⁻¹": 54, "highest_vibration_at_Γ_without_the_longitudinal_shift_in_cm⁻¹": 361, "highest_vibration_at_Γ_with_the_longitudinal_shift_in_cm⁻¹": 361}, "notes_on_the_results": {"notes": ["Our DFT code calculated the response to a field and the vibrations at Γ by perturbation theory in PBE0, for the relaxed crystal. The force constants come from a coarser k-mesh than usual, and are corrected by the change that r²SCAN shows between the two. The field's k-mesh was a little too coarse. So the response is corrected by two thirds of the change that r²SCAN shows from that mesh to a converged one, since HSE06's electronic permittivity changed by about that share in our tests. Uncorrected, its mean is 5.84.", "Electronic permittivity ε∞, with the ions held: 6.03. Well below the gap and above the vibrations, the mean gives a refractive index of 2.456.", "Born charges in e, as means over directions: Cd +2.54, In +3.49 (principal values +3.04, +3.04 and +4.38), S −2.38 (principal values −2.81, −2.16 and −2.16).", "Static permittivity, with the ions free and the cell held: 12.4. Of the 6.42 that the ions add to the mean, 5.14 comes from the vibration at 212 cm⁻¹ (kinetic energy 69% S and 31% In), 0.62 from that at 297 cm⁻¹ (87% S and 10% In) and 0.52 from that at 171 cm⁻¹ (68% In and 28% Cd). The lowest vibration that adds 0.1 or more is at 71 cm⁻¹ (45% Cd, 42% In and 12% S), and adds 0.13. The polar vibrations' mean frequency, weighted by what each adds and taken over inverse squares, is 197 cm⁻¹.", "Optical vibrations at Γ, without the longitudinal shift, in cm⁻¹: 54 (×3), 71* (×3), 81 (×2), 93 (×3), 171* (×3), 174 (×3), 186 (×2), 189, 212* (×3), 226 (×3), 239 (×3), 278 (×2), 297* (×3), 304 (×3), 357, 361. Those marked * are infrared-active. The lowest one's kinetic energy is 88% In and 12% S, and the highest one's 100% S. With the field that a long polar wave brings, the polar vibrations reach 334 cm⁻¹ at most, so the highest frequency is still the 361 of one that isn't polar."]}, "run_times": {"this_calculation": ["Our DFT code, PBE0 DFPT Γ-point phonons with their ground state (14 atoms, 3×3×3 k-mesh): 3.2 min on 32 vCPUs (AMD EPYC).", "Our DFT code, r²SCAN DFPT Γ-point phonons with their ground state, 2 runs (14 atoms): 33 s (3×3×3 k-mesh) and 65 s (4×4×4 k-mesh) on 16 vCPUs (AMD EPYC).", "Our DFT code, PBE0 single point (14 atoms, 16 k-points): 18 s on 16 vCPUs (Intel Xeon).", "Our DFT code, PBE0 DFPT permittivity and Born charges with their ground state (14 atoms, 16 k-points): 66 s on 16 vCPUs (AMD EPYC).", "Our DFT code, r²SCAN DFPT permittivity and Born charges with their ground state (14 atoms, 16 k-points): 52 s on 4 vCPUs (AMD EPYC).", "Our DFT code, r²SCAN DFPT permittivity and Born charges with their ground state (14 atoms, 4×4×4 k-mesh, 8×8×8 k-mesh for the field's response in a reduced basis): 80 s on 16 vCPUs (AMD EPYC).", "Together these used 2.9 vCPU-hours."]}}